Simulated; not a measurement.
{"material": "R3m NiS(02-21) on P-3m1 PtTe₂(0001)", "family": "joints between two conductors", "design": {"substrate": "PtTe2", "film": "NiS", "fit": 1}, "method": "One abrupt interface between two stoichiometric slabs in vacuum, at 0 K, with the film strained to the substrate. Indices are on the axes of each space group's standard setting. Each crystal was relaxed beforehand in r²SCAN+rVV10 in VASP. The learned potential PET-MAD ranked its faces and endings, and with D3 chose the arrangement, and but for magnetic metals and some other magnets set the film's thinning and inner displacements and each slab's far face, which DFT holds as they are. r²SCAN+rVV10 in our DFT code (PAW, 480 eV, dipole correction) relaxed up to 6 Å on each side of the interface, and the same atoms of each slab alone, for up to three pairs of endings. The values are those of the pair with the highest work of separation less the cost of its two cuts, which is the potential's less what the bare slabs gain in DFT.", "check_against_measurements": {"summary": "The works were compared with published values for 30 pairs. The 6 pairs of solid elements, whose values rest on estimated surface energies, were 0.27 J/m² off (root mean square), but the 24 of a metal on a carbide, nitride or boride, mostly measured as liquid drops and then raised by 28% (the median by which the solid metals' calculated surface energies exceed their liquids' measured surface tensions), were 1.3 J/m² too high on average, and their differences hardly beat predicting none (1.15 against 1.26 J/m²). The work functions of 41 faces, nearly all of elements, were 0.31 eV off, and 0.11 eV too low on average. Works between other compounds, and the distance, are unchecked. About a fifth of the library was added after this comparison: most of its magnets, ordered alloys and semimetals, every crystal of over 24 atoms, and those with Pr, Nd or a noble gas.", "properties": {"work of separation": {"bar": "missed, with an error in a change of 1.18 J/m², against a bar of 0.45 and 1.44 for predicting no change", "least_change_taken_as_resolved": "1.45 J/m²"}, "contact potential": {"bar": "missed, with an error in a change of 0.41 eV, against a bar of 0.30 and 0.82 for predicting no change", "least_change_taken_as_resolved": "0.45 eV"}}}, "warnings": ["Nothing tests how far the two crystals would react in time, or whether this interface could be grown. Other faces, endings or oxygen contents can give very different values."], "substrate": {"formula": "PtTe2", "space_group": "P-3m1", "lattice_lengths_A": [4.042, 4.042, 5.304], "face": "(0001)", "cells_in_the_ending": 1, "outer_planes_before_relaxing": "Te, Pt at 1.4 Å, Te at 2.7 Å", "on_the_relaxed_bare_face": "each element's outermost atom lies at a depth of 0.0 Å for Te and 1.4 Å for Pt", "bare_work_function_eV": 4.49}, "film": {"formula": "NiS", "space_group": "R3m", "lattice_lengths_A": [9.471, 9.471, 3.118], "face": "(02-21)", "cells_in_the_ending": 1, "outer_planes_before_relaxing": "Ni, S₂ at 0.9 Å, Ni₂ at 1.2 Å, S at 1.7 Å", "on_the_relaxed_bare_face": "each element's outermost atom lies at a depth of 0.0 Å for S and 0.6 Å for Ni", "note": "The lattice lengths are the unstrained crystal's, and the bare levels the strained film's.", "bare_work_function_eV": 5.33}, "fit": "3 cells of NiS(02-21) on 7 of PtTe₂(0001), with [01-1-4] along [1-100], in 99.1 Å² and 153 atoms; the film is strained by +1.9% and −0.4% in the plane and −0.6% along its normal", "values": {"work_of_separation_J_per_m2": 0.75, "shortest_distance_across_A": 2.43, "contact_potential_eV": 0.84}, "standard_errors": {}, "definitions": {"work_of_separation_J_per_m2": "The energy to part the interface into two relaxed slabs, with the film still strained.", "shortest_distance_across_A": "The shortest distance between an atom of the substrate and one of the film.", "contact_potential_eV": "The film's work function less the substrate's, on the bare faces that join."}, "search": ["the learned potential PET-MAD, with D3's dispersion, relaxed 32 placings, and has a work of separation of 0.77 J/m² for this one", "PtTe₂ ends, before relaxing and in one cell of its face, in Te, Pt at 1.4 Å, Te at 2.7 Å", "NiS ends, before relaxing and in one cell of its face, in Ni, S₂ at 0.9 Å, Ni₂ at 1.2 Å, S at 1.7 Å"], "other_endings": [], "bonding": "shortest distance across 2.43 Å (Ni–Te, the film's atom first); contacts within 1.17 times their covalent radii and 0.7 Å of both atoms' shortest: Ni–Te 5.0 per nm² at 2.43–2.96 Å", "structure": {"cell_A": [[0.0, 7.002, 0.0], [-14.149, -3.501, 0.0], [0.0, 0.0, 40.32]], "symbols": "Te Pt Te Te Pt Te Te Pt Te Te Pt Te Te Pt Te Te Pt Te Te Pt Te Te Pt Te Te Pt Te Te Pt Te Te Pt Te Te Pt Te Te Pt Te Te Pt Te Te Pt Te Te Pt Te Te Pt Te Te Pt Te Te Pt Te Te Pt Te Te Pt Te S Ni Ni S S Ni S Ni Ni S S Ni S Ni Ni S S Ni S Ni Ni S S Ni S Ni Ni S S Ni S Ni Ni S S Ni S Ni Ni S S Ni S Ni Ni S S Ni S Ni Ni S S Ni S Ni Ni S S Ni S Ni Ni S S Ni S Ni Ni S S Ni S Ni Ni S S Ni S Ni Ni S S Ni S Ni Ni S S Ni", "substrate_atoms": 63, "positions_from_the_learned_potential_A": [[-10.11, 1.16, 6.89], [-12.13, -0.0, 8.27], [-12.13, 2.33, 9.63], [-10.11, 1.17, 12.28], [-12.13, -0.0, 13.64], [-12.13, 2.33, 15.0], [-10.11, 1.2, 17.67], [-12.14, 0.03, 19.05], [-12.22, 2.38, 20.34], [-6.07, 1.16, 6.89], [-8.09, -0.0, 8.27], [-8.09, 2.33, 9.63], [-6.06, 1.17, 12.28], [-8.08, -0.0, 13.64], [-8.08, 2.33, 15.0], [-6.07, 1.17, 17.56], [-8.04, 0.02, 18.97], [-8.04, 2.31, 20.43], [-8.09, 4.66, 6.89], [-10.11, 3.5, 8.27], [-10.11, -1.17, 9.63], [-8.08, 4.67, 12.28], [-10.11, 3.5, 13.64], [-10.11, -1.17, 15.0], [-8.09, 4.68, 17.63], [-10.09, 3.53, 19.04], [-9.99, -1.13, 20.33], [-2.03, 1.16, 6.89], [-4.05, -0.0, 8.27], [-4.05, 2.33, 9.63], [-2.02, 1.17, 12.28], [-4.04, -0.0, 13.64], [-4.04, 2.33, 15.0], [-2.0, 1.17, 17.57], [-4.04, -0.01, 18.9], [-4.04, 2.34, 20.2], [-4.05, 4.66, 6.89], [-6.07, 3.5, 8.27], [-6.07, -1.17, 9.63], [-4.04, 4.67, 12.28], [-6.06, 3.5, 13.64], [-6.06, -1.17, 15.0], [-4.04, 4.66, 17.58], [-6.07, 3.51, 18.95], [-5.97, -1.18, 20.32], [-12.13, -2.34, 6.89], [-0.0, 7.0, 8.27], [-0.0, 2.33, 9.63], [-12.13, -2.33, 12.28], [0.0, 0.0, 13.64], [-0.0, 2.33, 15.0], [-12.12, -2.3, 17.68], [-0.04, 0.02, 19.0], [-0.03, 2.31, 20.44], [-0.0, 4.66, 6.89], [-2.02, 3.5, 8.27], [-2.03, 5.83, 9.63], [-14.15, 1.17, 12.28], [-2.02, 3.5, 13.64], [-2.02, 5.83, 15.0], [-14.14, 1.18, 17.64], [-2.01, 3.51, 18.96], [-2.11, 5.82, 20.34], [-13.46, 3.37, 33.43], [-12.22, -2.02, 32.82], [-0.56, 1.48, 32.82], [-10.36, 3.83, 32.91], [-2.42, 0.33, 32.91], [-13.47, 1.66, 32.02], [-13.47, -1.84, 31.03], [-2.77, -0.05, 30.7], [-10.01, 3.45, 30.7], [-0.88, 5.77, 30.37], [-11.91, 2.27, 30.37], [-13.47, 3.6, 29.45], [-13.47, 0.02, 28.72], [-12.23, 1.82, 28.19], [-0.55, 5.33, 28.19], [-0.9, 0.67, 27.9], [-11.89, -2.84, 27.9], [-13.48, -1.49, 27.07], [-13.45, 1.91, 26.23], [-12.23, 3.78, 25.75], [-0.56, 0.23, 25.75], [-10.31, 2.6, 25.56], [-2.47, 6.09, 25.45], [-13.44, 0.29, 24.52], [-13.54, -3.19, 23.77], [-2.62, 5.58, 23.3], [-10.21, 1.83, 23.52], [-0.75, 4.4, 22.91], [-11.69, 0.39, 22.81], [-13.04, 2.0, 22.71], [-8.75, -0.13, 33.43], [-7.5, 1.49, 32.82], [-10.0, 1.48, 32.82], [-5.64, 0.33, 32.91], [-11.85, 0.33, 32.91], [-8.75, -1.84, 32.02], [-8.75, 1.66, 31.03], [-12.2, -0.05, 30.7], [-5.3, -0.05, 30.7], [-10.31, -1.23, 30.37], [-7.19, -1.23, 30.37], [-8.75, 0.1, 29.45], [-8.75, 3.53, 28.72], [-7.51, -1.68, 28.19], [-9.98, -1.67, 28.19], [-10.33, 0.67, 27.9], [-7.17, 0.67, 27.9], [-8.73, 2.01, 27.07], [-8.77, -1.59, 26.22], [-7.51, 0.23, 25.75], [-9.99, 0.28, 25.75], [-5.6, -0.91, 25.45], [-11.91, -0.89, 25.57], [-8.78, 3.78, 24.5], [-8.67, 0.31, 23.76], [-12.03, -1.66, 23.54], [-5.43, 5.57, 23.31], [-10.5, 3.93, 22.86], [-7.28, 4.37, 22.91], [-9.11, -1.5, 22.66], [-4.03, 3.37, 33.43], [-2.78, 4.99, 32.82], [-5.28, 4.98, 32.82], [-0.93, 3.83, 32.91], [-7.14, 3.83, 32.91], [-4.03, 1.66, 32.02], [-4.03, 5.17, 31.03], [-7.49, 3.45, 30.7], [-0.58, 3.45, 30.7], [-5.59, 2.27, 30.37], [-2.48, 2.27, 30.37], [-4.03, 3.6, 29.45], [-4.03, 0.02, 28.72], [-2.8, 1.82, 28.19], [-5.27, 1.83, 28.19], [-5.61, 4.17, 27.9], [-2.46, 4.17, 27.9], [-4.03, 5.51, 27.05], [-4.04, 1.94, 26.2], [-2.79, 3.77, 25.72], [-5.28, 3.78, 25.72], [-0.93, 2.55, 25.37], [-7.15, 2.55, 25.38], [-4.04, 0.35, 24.47], [-4.02, 3.9, 23.69], [-7.47, 2.08, 23.16], [-0.59, 2.1, 23.14], [-5.69, 0.78, 22.84], [-2.37, 0.79, 22.84], [-4.03, 2.07, 22.59]], "relaxed_positions_A": [[-10.11, 1.16, 6.89], [-12.13, -0.0, 8.27], [-12.13, 2.33, 9.63], [-10.11, 1.17, 12.28], [-12.13, 0.0, 13.64], [-12.13, 2.33, 15.0], [-10.11, 1.22, 17.65], [-12.15, 0.06, 19.0], [-12.22, 2.4, 20.33], [-6.07, 1.16, 6.89], [-8.09, -0.0, 8.27], [-8.09, 2.33, 9.63], [-6.06, 1.17, 12.28], [-8.08, 0.0, 13.64], [-8.08, 2.33, 15.0], [-6.08, 1.18, 17.53], [-8.05, 0.03, 18.93], [-8.06, 2.32, 20.38], [-8.09, 4.66, 6.89], [-10.11, 3.5, 8.27], [-10.11, -1.17, 9.63], [-8.08, 4.67, 12.28], [-10.11, 3.5, 13.64], [-10.11, -1.17, 15.0], [-8.08, 4.7, 17.59], [-10.09, 3.56, 19.0], [-10.01, -1.1, 20.34], [-2.03, 1.16, 6.89], [-4.05, -0.0, 8.27], [-4.05, 2.33, 9.63], [-2.02, 1.17, 12.28], [-4.04, 0.0, 13.64], [-4.04, 2.33, 15.0], [-2.0, 1.18, 17.53], [-4.04, 0.01, 18.87], [-4.04, 2.34, 20.2], [-4.05, 4.66, 6.89], [-6.07, 3.5, 8.27], [-6.07, -1.17, 9.63], [-4.04, 4.67, 12.28], [-6.06, 3.5, 13.64], [-6.06, -1.17, 15.0], [-4.04, 4.67, 17.56], [-6.07, 3.51, 18.92], [-5.98, -1.17, 20.29], [-12.13, -2.34, 6.89], [-0.0, 7.0, 8.27], [-0.0, 2.33, 9.63], [-12.13, -2.33, 12.28], [0.0, 0.0, 13.64], [0.0, 2.33, 15.0], [-12.12, -2.28, 17.65], [-0.03, 0.03, 18.94], [-0.02, 2.32, 20.38], [-0.0, 4.66, 6.89], [-2.02, 3.5, 8.27], [-2.03, 5.83, 9.63], [-14.15, 1.17, 12.28], [-2.02, 3.5, 13.64], [-2.02, 5.83, 15.0], [-14.15, 1.2, 17.6], [-2.01, 3.51, 18.92], [-2.1, 5.83, 20.3], [-13.46, 3.31, 33.45], [-12.21, -2.07, 32.84], [-0.56, 1.43, 32.83], [-10.35, 3.77, 32.92], [-2.42, 0.27, 32.92], [-13.46, 1.61, 32.04], [-13.46, -1.89, 31.05], [-2.76, -0.11, 30.72], [-10.01, 3.39, 30.72], [-0.87, 5.71, 30.38], [-11.9, 2.21, 30.38], [-13.46, 3.54, 29.47], [-13.46, -0.03, 28.73], [-12.22, 1.77, 28.21], [-0.55, 5.27, 28.21], [-0.89, 0.62, 27.91], [-11.88, -2.89, 27.91], [-13.47, -1.55, 27.08], [-13.47, 1.87, 26.21], [-12.24, 3.72, 25.75], [-0.55, 0.21, 25.73], [-10.3, 2.55, 25.55], [-2.47, 6.06, 25.46], [-13.44, 0.28, 24.51], [-13.5, -3.24, 23.73], [-2.68, 5.54, 23.32], [-10.09, 1.91, 23.47], [-0.88, 4.28, 22.87], [-11.75, 0.57, 22.93], [-13.3, 1.96, 22.57], [-8.74, -0.19, 33.45], [-7.5, 1.43, 32.84], [-9.99, 1.43, 32.83], [-5.64, 0.27, 32.92], [-11.85, 0.27, 32.92], [-8.74, -1.89, 32.04], [-8.74, 1.61, 31.05], [-12.2, -0.11, 30.72], [-5.29, -0.11, 30.72], [-10.3, -1.29, 30.38], [-7.19, -1.29, 30.38], [-8.74, 0.04, 29.47], [-8.74, 3.47, 28.73], [-7.51, -1.73, 28.21], [-9.98, -1.73, 28.21], [-10.32, 0.62, 27.91], [-7.17, 0.61, 27.91], [-8.73, 1.95, 27.08], [-8.74, -1.63, 26.21], [-7.51, 0.22, 25.74], [-9.96, 0.21, 25.75], [-5.59, -0.94, 25.47], [-11.9, -0.95, 25.55], [-8.76, 3.78, 24.51], [-8.71, 0.26, 23.73], [-12.11, -1.59, 23.47], [-5.37, 5.53, 23.33], [-10.45, 4.08, 22.94], [-7.17, 4.27, 22.88], [-8.89, -1.54, 22.56], [-4.03, 3.31, 33.45], [-2.78, 4.93, 32.84], [-5.28, 4.93, 32.83], [-0.92, 3.77, 32.92], [-7.13, 3.77, 32.92], [-4.03, 1.61, 32.04], [-4.03, 5.11, 31.05], [-7.48, 3.39, 30.72], [-0.58, 3.39, 30.72], [-5.59, 2.21, 30.38], [-2.47, 2.21, 30.38], [-4.03, 3.54, 29.47], [-4.03, -0.03, 28.73], [-2.79, 1.77, 28.21], [-5.26, 1.77, 28.21], [-5.61, 4.12, 27.91], [-2.45, 4.11, 27.91], [-4.03, 5.46, 27.07], [-4.03, 1.89, 26.19], [-2.8, 3.73, 25.72], [-5.26, 3.73, 25.72], [-0.9, 2.53, 25.43], [-7.16, 2.53, 25.43], [-4.03, 0.32, 24.48], [-4.02, 3.84, 23.71], [-7.46, 2.02, 23.26], [-0.59, 2.03, 23.25], [-5.71, 0.75, 22.83], [-2.35, 0.76, 22.83], [-4.03, 2.02, 22.6]], "largest_force_eV_per_A": 0.07}, "run_times": ["structure search with the learned potential PET-MAD and D3 (153 atoms): 230 s on 16 vCPUs (AMD EPYC).", "r²SCAN+rVV10 relaxation of a slab in our DFT code, 3 runs (63 to 153 atoms): 132 to 1,211 s each on 16 vCPUs (AMD EPYC).", "r²SCAN+rVV10 single point of a slab in our DFT code, 3 runs (63 to 153 atoms): 93 to 449 s each on 16 vCPUs (AMD EPYC, Intel Xeon)."]}